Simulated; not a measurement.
{"formula": "BaNd2ZnO5", "space_group": "I4/mcm", "property": "the electronic and static permittivities, Born charges and optical vibrations at Γ", "method": {"name": "the dielectric response, starting from the crystal as relaxed in r²SCAN+rVV10", "program": "our DFT code", "run_in": "r²SCAN+rVV10", "as_run": ["Our DFT code calculated the response to a field by perturbation theory in r²SCAN, and the vibrations at Γ from displacements in r²SCAN+rVV10, for the relaxed crystal."], "by_quantity": ["birefringence: r²SCAN, of the electrons alone, at long wavelengths; in size", "electronic permittivity: r²SCAN", "refractive index: r²SCAN, of the electrons alone, at long wavelengths"], "in_general": "Perturbation theory gives the electronic permittivity and, except in most magnets, the Born charges. Where it can't take the ground state's functional, another stands in. Harmonic vibrations give the ions' part. Against measurements, r²SCAN's electronic permittivity was typically 5% off (HSE06's 2%), at worst 31% high or 66% low, and the top frequency 3%. Across 120 crystals, r²SCAN's static permittivity was typically 4% off below 20, and 21% above. Our DFT code gives the electrons' response and force constants. A repeat uses VASP. Our own scripts take slopes where runs give only forces or Berry phases, impose symmetry and sum rules, find the modes, and apply Gonze and Lee's formulas.", "caveats": ["Our PAW files hold the 4f electrons of Nd in the core, as those of a trivalent ion, so its 4f moments and levels are left out unless a method treats that shell by name."]}, "notes": ["Our DFT code calculated the response to a field by perturbation theory in r²SCAN, and the vibrations at Γ from displacements in r²SCAN+rVV10, for the relaxed crystal."], "values": {"electronic_permittivity": "4.45 (in r²SCAN)", "static_permittivity": 22.5, "refractive_index": "2.11 (in r²SCAN)", "birefringence": "0.022 (in r²SCAN)", "lowest_optical_vibration_at_Γ_in_cm⁻¹": 79, "highest_vibration_at_Γ_without_the_longitudinal_shift_in_cm⁻¹": 658, "highest_vibration_at_Γ_with_the_longitudinal_shift_in_cm⁻¹": 667}, "structure": {"cell": {"a": 6.745, "c": 11.518}, "sites": [["Ba", "4a", 0, 0, 0.25], ["Nd", "8h", 0.1719, 0.6719, 0], ["Zn", "4b", 0, 0.5, 0.25], ["O", "4c", 0, 0, 0], ["O", "16l", 0.1445, 0.6445, 0.3686]], "relaxed_in": "r²SCAN+rVV10", "starting_structure": "a measured one from the Crystallography Open Database"}, "notes_on_the_results": {"notes": ["Electronic permittivity ε∞, with the ions held: 4.48 in the plane of a and b and 4.39 along c, with a mean of 4.45. Well below the gap and above the vibrations, the mean gives a refractive index of 2.110, and the birefringence is 0.022, with the lower index for a field along c.", "Born charges in e, as means over directions: Ba +2.71 (principal values +2.53, +2.53 and +3.07), Nd +3.98 (principal values +3.52, +3.98 and +4.44), Zn +1.99 (principal values +1.69, +1.69 and +2.60), O1 −2.64 (principal values −2.95, −2.95 and −2.02), O2 −2.51 (principal values −3.02, −2.29 and −2.21).", "Static permittivity, with the ions free and the cell held: 23.2 in the plane of a and b and 21.3 along c, with a mean of 22.5. Of the 18.1 that the ions add to the mean, 5.12 comes from the vibration at 188 cm⁻¹ (kinetic energy 47% Nd, 37% O and 12% Zn), 3.72 from that at 207 cm⁻¹ (57% O, 30% Zn and 11% Nd) and 2.26 from that at 114 cm⁻¹ (72% Ba, 12% O and 10% Zn). The lowest vibration that adds 0.1 or more is at 103 cm⁻¹ (68% Ba and 29% Nd), and adds 0.35. The polar vibrations' mean frequency, weighted by what each adds and taken over inverse squares, is 178 cm⁻¹.", "Optical vibrations at Γ, without the longitudinal shift, run from 79 to 658 cm⁻¹, and number 51. The lowest one's kinetic energy is 76% Ba and 23% Nd, and the highest one's 100% O. With the field that a long polar wave brings, the highest frequency in any direction is 667 cm⁻¹, and that vibration's kinetic energy is 88% O."]}, "run_times": {"this_calculation": ["Our DFT code, r²SCAN+rVV10 finite-difference Γ-point phonons with their ground state (18 atoms, 32 k-points): 5.0 min on 16 vCPUs (AMD EPYC).", "Our DFT code, r²SCAN DFPT permittivity and Born charges with their ground state (18 atoms, 32 k-points, 64-point k-mesh for the field's response in a reduced basis): 66 s on 16 vCPUs (AMD EPYC).", "Together these used 98 vCPU-minutes."]}}